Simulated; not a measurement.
{"formula": "Ba8CaY3Cu12O24", "space_group": "C2/m", "property": "magnetic ground state among collinear orders", "method": {"name": "r²SCAN+U (U = 3 eV on Cu)", "program": "dft", "known_error": "It can choose the wrong order, or give one to a crystal that really has none, and on three antiferromagnets of divalent Cu in our tests, r²SCAN with a U made the strongest coupling 1.3 to 1.9 times the measured one. Its competing phases and elements may have used any of our builds. Put on one zero, their energies agreed within 0.13 meV per atom in nine of ten, but about one magnetic run in fifty ended in another state."}, "notes": ["The moments are spins alone, and a site's is that within a sphere whose radius is about 0.4 of its atom's shortest bond.", "A label such as Cu1 counts that element's sites, in the structure's order."], "caution": "Some of these results are doubtful; see the notes after them.", "structure": {"cell": {"a": 15.422, "b": 7.712, "c": 12.532, "beta": 107.91}, "sites": [["Ba", "4i", 0.0744, 0, 0.2979], ["Ba", "4i", 0.1743, 0, 0.6978], ["Ba", "4i", 0.3252, 0, 0.302], ["Ba", "4i", 0.4245, 0, 0.6976], ["Ca", "2a", 0, 0, 0], ["Y", "2b", 0, 0.5, 0], ["Y", "4i", 0.2487, 0, 0], ["Cu", "4f", 0.25, 0.25, 0.5], ["Cu", "4h", 0, 0.2497, 0.5], ["Cu", "8j", 0.0911, 0.2496, 0.8659], ["Cu", "8j", 0.1582, 0.2496, 0.1342], ["O", "4i", 0.0967, 0, 0.8751], ["O", "4i", 0.1591, 0, 0.1249], ["O", "4i", 0.3435, 0, 0.8802], ["O", "4i", 0.4034, 0, 0.1198], ["O", "8j", 0.0312, 0.2582, 0.1249], ["O", "8j", 0.0382, 0.2503, 0.6504], ["O", "8j", 0.2129, 0.2503, 0.3496], ["O", "8j", 0.2201, 0.25, 0.8802]], "relaxed_in": "r²SCAN+U (U = 3 eV on Cu)", "starting_structure": "a calculated one from the Materials Project"}, "values": {"magnetic_order": "antiferromagnetic", "kind_of_order_is_decided_in_this_method": true, "net_moment_μB_per_formula_unit": 0.0, "site_moments_μB": {"Cu1": [0.07, -0.07], "Cu2": [0.07, -0.07], "Cu3": [0.57, -0.57], "Cu4": [0.57, -0.57], "O6": [0.06, -0.06], "O7": [0.06, -0.06]}, "list_of_orders": [{"order": "the ground state's order (spins opposed in all of the Cu3–Cu4 pairs at 3.35 Å, all at 3.84 Å, all of the Cu3–Cu3 pairs at 3.85 Å, all of the Cu4–Cu4 pairs at 3.85 Å and all of the Cu3–Cu4 pairs at 3.86 Å)", "energy_meV_per_magnetic_atom": -94}, {"order": "spins opposed in none of the Cu3–Cu4 pairs at 3.35 Å, all at 3.84 Å, all of the Cu3–Cu3 pairs at 3.85 Å, all of the Cu4–Cu4 pairs at 3.85 Å and all of the Cu3–Cu4 pairs at 3.86 Å", "energy_meV_per_magnetic_atom": -92}, {"order": "spins opposed in none of the Cu3–Cu4 pairs at 3.35 Å, all at 3.84 Å, all of the Cu3–Cu3 pairs at 3.85 Å, all of the Cu4–Cu4 pairs at 3.85 Å and none of the Cu3–Cu4 pairs at 3.86 Å", "energy_meV_per_magnetic_atom": -74}, {"order": "parallel spins", "energy_meV_per_magnetic_atom": 0}]}, "ground_state": {"method": "r²SCAN+U", "program": "dft", "energy_above_hull_meV_per_atom": 7}, "notes_on_the_results": {"notes": ["By their coarse meshes of k-points, the list's energies can be several meV off.", "Spins are opposed in all of the Cu3–Cu4 pairs at 3.20 Å and in all at 3.84 Å. The pairs that O bridges at over 140° are Cu–O–Cu at 3.86 Å (170 to 173°), all opposed.", "This is the lowest state found from 18 collinear starts. The list's distances and energies, per magnetic atom, are from rougher runs with fewer k-points, on the structure relaxed from parallel spins. With the two compared states relaxed and with the full k-points, this state lies 113 meV per magnetic atom below parallel spins. The list leaves out further states, from −73 up. The atoms that count as magnetic here are 2/3 of the Cu.", "The electrons with a U may settle in several states, and this is the lowest that a search found in this cell.", "The ground state's Fermi level lies less than 0.1 eV below a gap of about 1.0 eV, with 2 holes between them for every 96 atoms.", "The crystal comes out as a metal with its U, which suits insulators: a U favours moments, and an order of charges or orbitals that would open a gap can be missed."]}}